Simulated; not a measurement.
{"formula": "TiCoIn", "space_group": "P-62m", "property": "relaxed structure and formation energy", "method": {"name": "r²SCAN", "program": "dft", "known_error": "On magnetic metals in our tests, it missed measured formation enthalpies by 0.08 eV per atom and volumes by 2% on average. Its competing phases and elements may have used any of our builds. Put on one zero, their energies agreed within 0.13 meV per atom in nine of ten, but about one magnetic run in fifty ended in another state."}, "notes": ["The hull is built from a list of measured and predicted phases of these elements, in the same method. Most of those were relaxed by a learned potential and then loosely by DFT, which in a few left the potential's cell as it was.", "In our tests the cohesive energies of 22 transition metals missed by 0.4 eV per atom on average, and a compound carries its elements' errors in proportion.", "The states at the Fermi level are averaged over about 0.1 eV.", "A label such as Co1 counts that element's sites, in the structure's order.", "The formation energy is relative to ω-Ti (lower in r²SCAN than its usual form), ferromagnetic fcc Co (lower in r²SCAN than its usual form) and tetragonal In.", "Our list of phases has no other structure of this formula, so none was compared.", "r²SCAN puts the magnetic metals Cr, Fe and Co too low in energy beside many of their compounds, so one that has been made can seem unstable, most of all where that element is among its competing phases. In our tests, the formation energies of CoSb, Co₂P, Zr₂Co, HfCo₂, FeGe, FeSi and Cr₃Si lay about 0.1 to 0.2 eV per atom above measured ones, but those of Pt's alloys with Cr or Fe (CrPt₃, FePt, FePt₃ and Fe₃Pt) lay about as far below.", "r²SCAN can give a metal moments that are too large, or that the real one lacks, and can choose the wrong order."], "caution": "Some of these results are doubtful; see the notes after them.", "values": {"formation_energy_eV_per_atom": -0.153, "energy_above_hull_meV_per_atom": 161, "cohesive_energy_eV_per_atom": 4.09, "band_gap_eV": 0.0, "states_at_fermi_level_per_eV_per_atom": 0.6, "unenhanced_sommerfeld_coefficient_mJ_per_K2_per_mol_of_atoms": 1.41, "density_g_per_cm3": 7.79, "volume_Å3_per_atom": 15.75, "magnetic_order": "ferrimagnetic", "kind_of_order_is_decided_in_this_method": false, "net_moment_μB_per_formula_unit": 0.14, "dimensions_of_bonding": 3, "is_polar": false, "nearest_neighbours_Å": {"Co–In": 2.56, "Ti–Co": 2.73}, "neighbours": {"Ti": "5 Co (4 at 2.73 and 1 at 2.81 Å), 6 In (2 at 2.87 and 4 at 2.96 Å) and 2 Ti at 3.11 Å", "Co1": "6 In at 2.56 Å and 3 Ti at 2.81 Å", "Co2": "3 In at 2.63 Å, 6 Ti at 2.73 Å and 2 Co at 3.11 Å", "In": "4 Co (2 at 2.56 and 2 at 2.63 Å), 6 Ti (2 at 2.87 and 4 at 2.96 Å) and 2 In at 3.11 Å"}, "lowest_mixture_of_other_formulas": [{"formula": "Ti3Co4In", "space_group": "R-3m", "share_of_atoms": 0.571, "formation_energy_eV_per_atom": -0.358, "structure_is_by_analogy": true}, {"formula": "Ti2In5", "space_group": "P4/mbm", "share_of_atoms": 0.333, "formation_energy_eV_per_atom": -0.251, "structure_is_from": "the Materials Project"}, {"formula": "Co2TiIn", "space_group": "Fm-3m", "share_of_atoms": 0.095, "formation_energy_eV_per_atom": -0.266, "structure_is_from": "the Materials Project"}], "energy_above_that_mixture_meV_per_atom": 161}, "structure": {"cell": {"a": 7.261, "c": 3.106}, "sites": [["Ti", "3f", 0.3876, 0, 0], ["Co", "1a", 0, 0, 0], ["Co", "2d", "1/3", "2/3", 0.5], ["In", "3g", 0.7197, 0, 0.5]], "relaxed_in": "r²SCAN", "before_relaxation": {"source": "a guess, made by putting other elements into a known structure and scaling its cell", "space_group": "P-62m", "cell": {"a": 7.021, "c": 3.339}, "sites": [["Ti", "3f", 0.4026, 0, 0], ["Co", "1a", 0, 0, 0], ["Co", "2d", "1/3", "2/3", 0.5], ["In", "3g", 0.7366, 0, 0.5]]}}, "notes_on_the_results": {"notes": ["DFT reaches this structure both by itself and after a learned potential has taken the relaxation's first steps. No distortion of lower symmetry was looked for, except any that an order of spins or orbitals brings, so the crystal may be unstable against one.", "The magnetic order is undecided, since most of the net moment is that of Co spins, alone or in chains or layers, on which the other spins' couplings largely cancel, and no order was obtained that differs only in that these alternate."]}, "run_times": {"relaxation_and_ground_state": ["The learned potential PET-OMat, first guess at the structure, which DFT may not use (9 atoms): 8 s on 4 vCPUs (AMD EPYC).", "r²SCAN single point, 3 runs (9 atoms, spin-polarised): from 28 s (112 k-points) to 73 s (432 k-points, light settings) on 4 vCPUs (AMD EPYC), summing to 2.4 min.", "r²SCAN relaxation, 2 runs (spin-polarised, 6 steps): 19 s (9 atoms, 300 k-points) and 19 s (18 atoms, 150 k-points) on 16 vCPUs (AMD EPYC).", "r²SCAN relaxation, 2 runs (9 atoms, spin-polarised): 24 s (144 k-points, 3 steps) and 33 s (128 k-points, 6 steps) on 4 vCPUs (AMD EPYC).", "r²SCAN single point, 13 runs (9 atoms): from 11 s (468 k-points, light settings) to 45 s (784 k-points, spin-polarised) on 4 vCPUs (AMD EPYC), summing to 5.6 min.", "r²SCAN single point, 13 runs (spin-polarised): from 13 s (18 atoms, 252 k-points, light settings) to 25 s (18 atoms, 392 k-points) on 16 vCPUs (AMD EPYC), summing to 3.7 min.", "r²SCAN single point with band energies (9 atoms, 784 k-points, bands at 191 k-points, spin-polarised): 28 s on 16 vCPUs (AMD EPYC).", "Together these used 1.9 vCPU-hours."]}}